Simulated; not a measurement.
{"formula": "SiC", "space_group": "R3m", "property": "surface energy and band edges", "of": {"face": "(0 0 0 1)", "terminations": ["C, with Si at 0.63 Å beneath it as cut", "Si, with C at 0.63 Å beneath it as cut"]}, "method": {"name": "r²SCAN on a slab", "program": "dft"}, "notes": ["The cut breaks 12.2 Si–C (1.89 Å) bonds per nm², for the two new faces together.", "The slab's two sides differ, so its energy and stress are their means, and any pair of numbers is in the order of the terminations.", "The slab is bare and stoichiometric. A learned potential (PET-OMat) chose its cut.", "The remaining notes are on the crystal's structure and ground state.", "The gap in r²SCAN is typically 20 to 30% too narrow, by our tests."], "caution": "Some of these results are doubtful; see the notes after them.", "values": {"mean_surface_energy_J_per_m2": null, "ionisation_energy_eV": null, "electron_affinity_eV": null}, "structure": {"cell": {"a": 3.079, "c": 52.864}, "sites": [["Si", "3a", 0, 0, 0], ["Si", "3a", 0, 0, 0.0953], ["Si", "3a", 0, 0, 0.2381], ["Si", "3a", 0, 0, 0.381], ["Si", "3a", 0, 0, 0.5238], ["Si", "3a", 0, 0, 0.6191], ["Si", "3a", 0, 0, 0.8095], ["C", "3a", 0, 0, 0.0357], ["C", "3a", 0, 0, 0.131], ["C", "3a", 0, 0, 0.2739], ["C", "3a", 0, 0, 0.4168], ["C", "3a", 0, 0, 0.5595], ["C", "3a", 0, 0, 0.6548], ["C", "3a", 0, 0, 0.8453]], "relaxed_in": "r²SCAN", "starting_structure": "a calculated one from the Materials Project", "slab": {"atoms": 28, "thickness_A": 35.2, "surface_cell": {"a": 3.08, "b": 3.08, "gamma": 120.0}}}, "ground_state": {"method": "r²SCAN", "program": "dft", "energy_above_hull_meV_per_atom": 0, "magnetic_order": "none"}, "notes_on_the_results": {"notes": ["As cut, the slab has an electric field inside, from a polar cut or from charge that passes between its sides, and it wasn't relaxed. Another termination of this face needn't have one. Such a field tilts a slab's levels, and makes its energy depend on its thickness. So its figures are unreliable, and none is given as a value."], "on_the_method": {"known_error": "None applies, since it gives no value."}}, "run_times": {"this_property": ["The learned potential PET-OMat, first guess at the structure, which DFT may not use (14 atoms): 9 s on 4 vCPUs (AMD EPYC).", "The learned potential PET-OMat, screening and relaxations of candidate slabs, 4 runs (at most 128 atoms): from 31 s (1 face) to 7.1 min (13 faces) on 16 vCPUs, summing to 16 min.", "r²SCAN relaxation in a fixed cell, 8 runs (cell with vacuum): from 42 s (98 atoms, 4 k-points, 5 steps) to 10 min (168 atoms, 18 k-points, 8 steps) on 16 vCPUs (Intel Xeon), summing to 28 min.", "r²SCAN single point, 19 runs: from 13 s (28 atoms, 80 k-points) to 14 min (168 atoms, 36 k-points, cell with vacuum) on 16 vCPUs (Intel Xeon), summing to 51 min.", "r²SCAN single point, 5 runs: from 15 s (14 atoms, 98 k-points) to 45 s (14 atoms, 264 k-points) on 4 vCPUs (Intel Xeon), summing to 2.4 min.", "r²SCAN single point with band energies (154 atoms, 12 k-points, bands at 22 k-points, cell with vacuum): 4.0 min on 16 vCPUs (Intel Xeon).", "r²SCAN single point with band energies, 2 runs (14 atoms, bands at 1 k-point): 7 s (64 k-points) and 7 s (49 k-points) on 4 vCPUs (Intel Xeon).", "HSE06 single point with band energies (14 atoms, 64 k-points, bands at 1 k-point): 11 s on 16 vCPUs (Intel Xeon).", "HSE06 single point, 3 runs (cell with vacuum): from 3.9 min (98 atoms, 4 k-points) to 13 min (112 atoms, 8 k-points) on 16 vCPUs (Intel Xeon), summing to 22 min.", "Together these used 32 vCPU-hours.", "These runs were for 5 cuts of its faces together."]}}